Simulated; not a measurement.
{"formula": "AuInSe2", "space_group": "I-42m", "property": "lattice thermal conductivity", "of": {"temperature_K": 600}, "method": {"name": "the phonons' Boltzmann equation with three-phonon, four-phonon and isotope scattering, and wave-like tunnelling between branches, on forces from r²SCAN+rVV10", "program": "The DFT code, phono3py 4.13 and FourPhonon 1.3, with our own scripts for the force constants", "known_error": "In our tests near 300 K, some in PBEsol, crystals that were too anharmonic for this method or had imaginary modes came out at 0.3 to 4 times the measured value."}, "notes": ["The crystal is taken as perfectly ordered, and any mixing of its elements on one kind of site, as in a solid solution, would usually lower the conductivity, and greatly if their masses differ widely.", "Wavevectors q are in the reciprocal axes of the conventional cell.", "The values leave out spin–orbit coupling.", "The remaining notes are on the crystal's structure and ground state.", "The gap in r²SCAN+rVV10 is typically 20 to 30% too narrow, by our tests.", "With spin–orbit coupling a gap in r²SCAN+rVV10 is usually too narrow, so it needn't be nearer the real one than the gap without."], "caution": "Some of these results are doubtful; see the notes after them.", "values": {"conductivity_W_per_m_K": null}, "structure": {"cell": {"a": 5.805, "c": 13.158}, "sites": [["Au", "4e", 0, 0, 0.1083], ["In", "4d", 0, 0.5, 0.25], ["Se", "8i", 0.2061, 0.2061, 0.3745]], "relaxed_in": "r²SCAN+rVV10", "starting_structure": "a calculated one from the Open Quantum Materials Database"}, "ground_state": {"method": "r²SCAN+rVV10", "program": "dft", "energy_above_hull_meV_per_atom": 16, "magnetic_order": "none"}, "notes_on_the_results": {"notes": ["The conductivity isn't settled, since in displacements as large as thermal motion's at 600 K the cubic forces are 30.1% of the harmonic ones, and we trust force constants of the lattice at rest only up to 30%. Its phonons' widths are on average 6.4% of their frequencies. The fitted force constants give no imaginary phonon.", "The solution itself came to 1.09 W/(m K), as a mean over directions. That and the figures below may be far off, and count as no values. In our tests, crystals that were too anharmonic mostly came out at 0.4 to 0.9 times their measured conductivities, but CuI at 4 times. The force constants were fitted to the forces in 140 randomly displaced supercells, with Born charges found by perturbation theory with r²SCAN.", "By direction, the solution came to 1.41 W/(m K) in the plane of a and b, and 0.46 along c.", "The heat capacity is 1.48 MJ/(m³ K). In displacements as large as classical thermal motion's, the cubic forces are 30% of the harmonic ones. The strongest bonds set that figure, which says little of a loosely held atom. Over all the modes, most of which carry little heat, the phonons' widths are on average 6.4% of their frequencies, and would be 3.3% without four-phonon scattering. Four-phonon collisions make 24% of the scattering of those that carry the heat.", "Half of the heat is carried by phonons below 24 cm⁻¹, and nine tenths below 59, in a spectrum that reaches 245 and whose widest gap runs from 93 to 148. Half is carried by free paths of over 11 nm, in modes that hold 2.1% of the heat capacity. Half is carried by phonons that are faster than 1.6 km/s, and half by those that live longer than 6.2 ps. These medians follow whichever modes still carry the heat, so more scattering can raise them. Those figures are of the mean over directions. In the worst one, half of the heat is carried by modes that hold 0.17% of the heat capacity, and the carriers' velocities have a median component that way of 1.1 km/s, and their lifetimes a median of 16 ps. In the best, those are 1.7%, 1.3 km/s and 5.5 ps.", "By frequency, 39% of the heat is carried below 20 cm⁻¹, and from there, in steps of 10 cm⁻¹, the shares are 23, 11, 13, 4, 4 and 2%, with 4% above 80. By branch, counted from the lowest at each wavevector, the first 6 carry 29, 24, 17, 5, 6 and 5%, and the other 18 together 13%.", "These are the 8 modes with the largest shares of the heat on this mesh of 1,210 wavevectors, each with its number of equivalent wavevectors, its frequency, speed and lifetime, and their joint share: branch 2 at q = (2/11, 1/11, 0), ×8, 13 cm⁻¹, 3.0 km/s, 13 ps, 2.0%; branch 2 at q = (1/11, 0, 1/5), ×8, 13 cm⁻¹, 2.2 km/s, 19 ps, 2.0%; branch 3 at q = (1/11, 0, 1/5), ×8, 15 cm⁻¹, 1.9 km/s, 24 ps, 2.0%; branch 3 at q = (1/11, 0, 0), ×4, 13 cm⁻¹, 2.3 km/s, 28 ps, 1.9%; branch 2 at q = (1/11, 1/11, 1/5), ×8, 12 cm⁻¹, 1.7 km/s, 30 ps, 1.7%; branch 1 at q = (2/11, 1/11, 2/5), ×16, 14 cm⁻¹, 2.5 km/s, 8.5 ps, 1.7%; branch 2 at q = (1/11, 0, 0), ×4, 12 cm⁻¹, 2.3 km/s, 24 ps, 1.6%; branch 1 at q = (2/11, 1/11, 1/5), ×16, 13 cm⁻¹, 1.9 km/s, 12 ps, 1.5%. The modes nearest Γ also stand for the longer waves that the mesh misses, so their shares, and those of the lowest frequencies, depend on the mesh. The four-phonon rates are sampled at random, so the lifetime and share of a mode that is scattered mostly that way can be far off.", "It would be 32% higher without four-phonon scattering, the same with one isotope of each element, and 2% lower by relaxation times, which treat every collision as resisting the flow. Tunnelling between modes gives 15% of it, or 0.17 W/(m K), which is left out of the shares of the heat above. Our own correction for the longest sound waves, which phono3py's mesh samples poorly, gives 6% of the conductivity. In grains of 100 nm, whose walls scatter every phonon, it is 0.94 W/(m K), or 86% as much. That includes 0.16 W/(m K) of tunnelling, which was calculated again with the walls' scattering added to the modes' widths. Of the heat in those grains, tunnelling aside, half is carried below 25 cm⁻¹ and nine tenths below 64, and the lowest three branches carry 65%. With tunnelling, the conductivity within such a grain is 1.24 W/(m K) along a, 1.24 along b and 0.35 along c. Tunnelling isn't calculated again for the mean values without four-phonon scattering and with one isotope of each element, but is held at 0.17 W/(m K).", "By the fitted force constants, the lowest optical mode at Γ is 38 cm⁻¹, moving the atoms mostly perpendicular to c, with 56% of its kinetic energy on Au, 32% on Se and 12% on In; and the lowest mode of the waves that double the cell, at the zone-boundary point q = (0, 0, 1), is 11 cm⁻¹, moving the atoms mostly perpendicular to c, with 43% of its kinetic energy on Au, 33% on Se and 24% on In. Under 40 cm⁻¹ the fit can be off by tens of cm⁻¹, and can hide a weak instability. A mode can be low because its atoms are heavy, so these shares needn't show which atom is held most loosely.", "At 600 K its phonons are strongly damped. Heat then also shifts their frequencies, which is left out, and can change the value by a third or more.", "A separate calculation of its harmonic spectrum, by frozen waves, found no imaginary mode at its own wavevectors."]}, "run_times": {"this_property": ["Drawing of randomly displaced supercells: 1 s on 4 vCPUs (AMD EPYC).", "r²SCAN+rVV10 single point, 136 runs: from 7 s (24 atoms, 12 k-points) to 23 s (40 atoms, 12 k-points) on 16 vCPUs, summing to 32 min.", "r²SCAN+rVV10 single point, 8 runs (24 atoms, 9 k-points): 19 to 22 s each on 4 vCPUs (AMD EPYC), summing to 2.8 min.", "r²SCAN DFPT permittivity and Born charges with their ground state (8 atoms, 75 k-points, further k-points of its own for the field's response): 35 s on 16 vCPUs (AMD EPYC).", "phono3py and FourPhonon, phonon Boltzmann transport with three-phonon scattering and randomly sampled four-phonon processes, after a fit of force constants to given forces (8 atoms, 1,210 three-phonon q-points): 2.4 min on 16 vCPUs (Intel Xeon).", "Together these used 9.4 vCPU-hours."]}}